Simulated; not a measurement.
{"formula": "Ag2AlF5", "space_group": "Immm", "property": "large polarons", "method": {"name": "r²SCAN, by Fröhlich's model and Feynman's solution of it, from the band masses, the Born charges and the vibrations at Γ", "program": "dft", "known_error": "In our tests on six simple semiconductors and halides, the electrons' coupling lay within 20% of the value that follows from measurements in five (listed by Devreese, arXiv:cond-mat/0004497) and was half of it in CuCl (whose measured phonon we took from memory), and holes, edges of d or f bands and compounds of Pb, Bi or Po weren't tested."}, "notes": ["Masses are in electron masses, at the polar phonons' energy from each band edge, and α is the Fröhlich coupling. The model leaves out short-range forces, which can trap a carrier whatever its α.", "Here k is in the reciprocal vectors of the cell that is given.", "The remaining notes are on the crystal's structure and ground state.", "r²SCAN puts Cu's and Ag's filled d levels too high, so such a compound's gap is typically 1 to 2 eV too narrow, and can close."], "structure": {"cell": {"a": 3.689, "b": 5.639, "c": 9.931}, "sites": [["Ag", "4i", 0, 0, 0.3527], ["Al", "2a", 0, 0, 0], ["F", "2b", 0, 0.5, 0.5], ["F", "8l", 0, 0.2247, 0.128]], "relaxed_in": "r²SCAN", "starting_structure": "a calculated one from the Alexandria database"}, "values": {"electron_frohlich_coupling": 3.29, "electron_polaron_binding_meV": 148, "electron_polaron_mass_m_e": 1.2, "hole_frohlich_coupling": 10.4, "hole_polaron_binding_meV": null, "hole_polaron_mass_m_e": null, "mean_longitudinal_polar_phonon_meV": 43}, "ground_state": {"method": "r²SCAN", "program": "dft", "energy_above_hull_meV_per_atom": 0, "magnetic_order": "none"}, "notes_on_the_results": {"notes": ["ε∞ is 2.64 and ε₀ is 6.82, and 1/ε∞ − 1/ε₀, as a mean over directions, is 0.232. The longitudinal polar modes that screen most lie between 19 and 83 meV. One mean stands for them only roughly.", "Electrons, at Γ: the conductivity mass is 0.57, and α uses ⟨√m⟩² = 0.58. Summed over the polar modes, α is 3.29, and with a mean phonon of 43 meV the length √(ħ/2mω) is 12.4 Å. The polaron is bound by 148 meV, and its mass is 1.2.", "Holes, at the zone-boundary point k = (0, 0, 1): the conductivity mass is 5.2, and α uses ⟨√m⟩² = 5.6. Summed over the polar modes, α is 10.37, and with a mean phonon of 42 meV the length √(ħ/2mω) is 4.0 Å. The polaron is bound by 605 meV, and its mass is 1100. By direction and band, the masses run from about 3.6 to 14 or more, so one mass stands for them only roughly. The polaron's binding and mass count as no value, since so strongly coupled a carrier may well trap itself and hop, which a large polaron's model doesn't describe."]}, "run_times": {"this_property": ["r²SCAN DFPT Γ-point phonons, permittivity and Born charges with their ground state (8 atoms, 135 k-points, further k-points of its own for the field's response): 41 s on 16 vCPUs (Intel Xeon).", "r²SCAN single point with band energies, 2 runs (8 atoms, 96 k-points, bands at 56 k-points): 7 to 9 s each on 4 vCPUs (Intel Xeon).", "Together these used 12 vCPU-minutes."]}}